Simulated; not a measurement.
{"fragment": "SiHOC(CH3)(CHC(CH3)(O))", "formula": "SiC5H8O2", "face": "IrSi(011)", "about": "Part of a network of reactions for the thermal atomic layer deposition of IrSi on itself. The slab was cut from the crystal at rev-vdW-DF2's lattice (a = 5.556, b = 3.295, c = 6.265 Å), and is 7.4 Å thick, with its lowest 50% of atoms held and Si outermost. In rev-vdW-DF2 it had the lowest surface energy, by only 1 to 3%, of 38 endings of 9 low-index faces that aren't polar, each in its smallest cell, at chemical potentials midway between those of the film's equilibria with its two neighbouring solids. In rev-vdW-DF2's tests of this slab with Cl, CO and an adatom, a finer k-mesh than the energies' moved an energy of adsorption by up to 0.03 eV (1.6%), and more held layers by 0.07 eV (4.1%), where the percentages are of those energies' mean size.", "method": "Plane-wave PAW DFT. rev-vdW-DF2 made the structures and vibrations, from starts that learned potentials proposed, and r²SCAN+rVV10, optB88-vdW and RPBE are single points on those structures. optB88-vdW is close kin to rev-vdW-DF2, so their agreement shows little, and RPBE has no dispersion, so it binds large fragments too weakly. A star marks what is adsorbed. Each fragment is alone in its cell on a clean face, where a film that grows is crowded and rough. Energies are electronic, with no zero-point energy unless they say so. The slab is Ir48Si48, with its lowest 48 atoms held, in a cell of 1.57 nm² by 25 Å, with a dipole correction. Its k-mesh is 2×2 shifted for structures and 2×2 shifted for energies, which are extrapolated from a Gaussian smearing of 0.2 eV. Each energy had a search for lower electronic states. rev-vdW-DF2's also tested for a magnet, and the other methods have spin only where it found one. Free molecules and solids were relaxed in rev-vdW-DF2 too, in cells and meshes of their own, and each method has one cutoff for them and the slab. Atoms count as bonded within 1.22 times the sum of their covalent radii plus 0.1 Å, and hollows of different stacking aren't told apart. Wavenumbers are with the slab held still, so by the reduced mass the stretch of a bond to one of its atoms is too low, by up to about half where that atom is much the lighter.", "search": "The learned potential PET-MAD relaxed 112 starts, which were made by docking it at random sites. It then tried 96 changes to the lowest. Another learned potential relaxed 144 more starts. DFT relaxed 4 of the proposed structures.", "known_errors": ["Against 9 binding energies of H, O and small molecules on Ru, Rh and Ir, derived from measurements, the mean absolute error was 0.33 eV (29% of the mean size) in rev-vdW-DF2, 0.49 (43%) in r²SCAN+rVV10, 0.33 (29%) in optB88-vdW and 0.29 (25%) in RPBE. In rev-vdW-DF2, all of them were too strong. RPBE's error is mostly that of NH₃ and two alkanes, which it binds too weakly or not at all. In rev-vdW-DF2, 7 differences between them of over 0.2 eV (0.61 on average) were 25% off, and 100% had the right sign. So rev-vdW-DF2 missed our pass mark (0.2 eV and 25%, with differences under 50% off and 85% right in sign). Trends between faces are barely tested. No measured case had a halogen, a precursor or a large ligand, or was on Mo or a compound.", "A random 75 early fragments were searched again, about three times as hard and from another seed. In rev-vdW-DF2 that found a state over 0.1 eV lower (3% of a mean formation energy) in 6 of them, by at most 0.8 eV. The larger ones among them had had about 50 to 65 starts on PET-MAD, where later ones have 112."], "first_starts_that_became_something_else_on_PET-MAD": {"cyclo[C(CH3)CHC(CH3)OSiHO]*": 9, "SiOC(CH3)(CHC(CH3)(O))* + H*": 6, "cyclo[C(CH3)(CHC(CH3)(O))OSiH]*": 4, "acac* + H* + Si*": 4, "others": 6}, "formation_energy_eV": {"reaction": "5 CH4(g) + 2 H2O(g) + SiH4(g) → SiHOC(CH3)(CHC(CH3)(O))* + 10 H2(g)", "rev-vdW-DF2": 1.72, "r²SCAN+rVV10": 1.94, "optB88-vdW": 1.66, "RPBE": 4.31, "range": "2.65 eV, 110% of their mean size (0.28 eV without RPBE)", "signs": "agree"}, "in_rev-vdW-DF2": {"bonded": "O to 1 Si; C to 1 Si; Si to 2 Ir", "bonds_to_the_slab_Å": {"O6–Si(s)": [1.69], "C9–Si(s)": [1.96], "Si15–Ir(s)": [2.33, 2.45]}, "own_bonds_Å": {"C1–C5": 1.49, "C5–O6": 1.39, "C5–C7": 1.36, "C7–C9": 1.51, "C9–C10": 1.52, "C9–O14": 1.45, "O14–Si15": 1.65, "Si15–H16": 1.49}, "bader_charge_e": -0.57, "bader_charges_e": {"C1": 0.04, "C5": 0.48, "O6": -1.35, "C7": -0.04, "C9": -0.09, "C10": 0.03, "O14": -1.31, "Si15": 2.2}, "work_function_eV": {"clean": 4.95, "with_it": 4.83}, "d_band_centre_of_the_bonded_atoms_when_clean_eV": -2.11, "largest_move_of_a_slab_atom_Å": 0.2, "poses_and_their_eV_above_it_on_the_structures_mesh": [["O to 1 Si; C to 1 Si; Si to 2 Ir", 0.0], ["O to 1 Si; C to 1 Si; Si to 2 Ir", 0.29], ["O to 1 Si; C to 1 Si; Si to 2 Ir and 1 Si", 0.37], ["C to 1 Ir; O to 1 Si; C to 1 Si; Si to 2 Ir", 0.39]], "structure_Å": "C1 0.00 0.00 2.91; H2 -0.93 -0.37 3.35; H3 0.56 0.56 3.67; H4 -0.24 0.71 2.10; C5 0.85 -1.11 2.38; O6 2.04 -0.64 1.83; C7 0.52 -2.42 2.49; H8 -0.46 -2.60 2.94; C9 1.25 -3.68 2.10; C10 0.76 -4.87 2.91; H11 -0.32 -5.02 2.76; H12 0.95 -4.71 3.98; H13 1.28 -5.79 2.59; O14 2.67 -3.56 2.34; Si15 3.77 -3.14 1.18; H16 4.75 -2.30 1.93; Si(s) 2.16 -0.52 0.15; Si(s) 0.89 -3.87 0.18; Ir(s) 2.81 -2.69 -0.90; Ir(s) 4.83 -4.62 -0.46"}, "run_times": ["a search for a fragment's poses with the learned potential PET-MAD (112 atoms): 1,108 s on 16 vCPUs (Intel Xeon).", "relaxations with a learned potential, and not DFT (112 atoms): 29 s on one shared H100.", "rev-vdW-DF2 relaxation of a slab, 5 runs (96 to 112 atoms): 55 to 431 s each on 16 vCPUs (AMD EPYC, Intel Xeon).", "rev-vdW-DF2 single point on a slab, with a search for lower electronic states, 3 runs (96 to 112 atoms): 29 to 974 s each on 16 vCPUs (AMD EPYC, Intel Xeon).", "r²SCAN+rVV10 single point on a slab, with a search for lower electronic states, 2 runs (96 to 112 atoms): 116 to 481 s each on 16 vCPUs (AMD EPYC, Intel Xeon).", "optB88-vdW single point on a slab, with a search for lower electronic states, 2 runs (96 to 112 atoms): 31 to 45 s each on 16 vCPUs (AMD EPYC).", "RPBE single point on a slab, with a search for lower electronic states, 2 runs (96 to 112 atoms): 21 to 33 s each on 16 vCPUs (AMD EPYC).", "rev-vdW-DF2 force constants of an adsorbate by finite differences in the DFT code, 3 runs (112 atoms): 538 to 2,326 s each on 16 vCPUs (AMD EPYC, Intel Xeon)."]}